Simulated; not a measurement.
{"formula": "ScCuGa5", "space_group": "P4/mmm", "property": "optical response and colour of a metal", "method": {"name": "r²SCAN", "program": "dft", "known_error": "In our tests on 21 metals, its reflectance near 633 nm missed the measured one by 4 percentage points in the median, but by 19 to 28 in copper, TiN and AuAl₂, and in an earlier test by 38 in VN."}, "notes": ["The spectrum is that of independent particles, without local fields or spin–orbit coupling. The free electrons' damping isn't calculated, but taken as 0.1 eV. The transitions between bands are smeared by 0.1 eV, and their lifetimes, which would smooth peaks and dips, are left out.", "A reflectance is a flat surface's at normal incidence, and the colour is that of its mirror reflection in daylight. They and ε are means over polarisations. The film is free-standing and has that mean ε, and the sunlight is AM1.5G. The sphere is far smaller than the wavelength, and a value for a range is a mean over photon energy.", "The lowest plasmon is taken as the first energy at which ε₁ rises through zero with an ε₂ under 2, or under 5 if that zero is sharp. The strongest peak of energy loss can lie far higher. Over 8 eV ε₁ often grazes zero, so the plasmon can be many eV wide, and another zero could have counted. Its energy hasn't been tested against measurement."], "structure": {"cell": {"a": 4.219, "c": 6.547}, "sites": [["Sc", "1a", 0, 0, 0], ["Cu", "1b", 0, 0, 0.5], ["Ga", "1c", 0.5, 0.5, 0], ["Ga", "4i", 0, 0.5, 0.2956]], "relaxed_in": "r²SCAN", "starting_structure": "a calculated one from the Alexandria database"}, "values": {"unscreened_plasma_energy_of_free_electrons_eV": 6.33, "least_unscreened_plasma_energy_over_polarisations_eV": 5.37, "polarisation_of_plasmon_and_onset": "across c", "lowest_plasmon_eV": 14.48, "interband_onset_eV": null, "reflectance_percent": {"450 nm": 67, "550 nm": 66, "633 nm": 66, "650 nm": 65}, "permittivity_at_633_nm": {"ε1": -8.3, "ε2": 32}, "interband_ε2": {"0.5 eV": 76, "0.75 eV": 57, "1 eV": 45, "1.25 eV": 30, "1.5 eV": 31, "2 eV": 31, "3 eV": 17, "5 eV": 7.6}, "plasmonic_quality_−ε1/ε2_at_633_nm": 0.26, "colour_CIELAB": {"L*": 85, "a*": -1, "b*": -1, "C*": 1}, "sunlight_absorbed_by_an_opaque_piece_percent": 30, "daylight_through_a_10_nm_film_percent": 13, "width_of_hyperbolic_range_eV": 0.0, "absorption_of_a_small_sphere_in_water_um2_per_um3": {"400 to 700 nm": 11, "700 to 1350 nm": 3.6}, "mean_interband_ε2_from_800_to_2500_nm": 45}, "ground_state": {"method": "r²SCAN", "program": "dft", "energy_above_hull_meV_per_atom": 30, "magnetic_order": "none"}, "notes_on_the_results": {"notes": ["The free electrons' plasma energy is 6.33 eV (6.8 across c and 5.4 along c). The plasmon is given for light polarised across c, where the crystal conducts best. With the transitions between bands, the lowest plasmon lies at 14.48 eV, where that polarisation's ε₁ rises through zero and ε₂, with the free electrons' part, is 0.27.", "For light polarised across c, the ε₂ of the transitions between bands is already over 1 at 0.3 eV, the lowest energy that is looked at, so no onset is given. A clear window, in which it stays under 1 just above the plasmon, is looked for only where the plasmon lies under 5 eV.", "At 633 nm, depending on the polarisation, it reflects 64% across c and 69% along c, a contrast of 5 points.", "The absorption of a small sphere of it in water has no strong, clear peak between 0.5 and 5 eV, but rises to 56 μm² per μm³ by 5 eV. The sphere's plasmon needs ε₁ near −3.5 and a small ε₂.", "From 1.25 eV to 1.63 eV, ε₁ is negative for one polarisation and positive for another. But to count as hyperbolic it has to be larger in size than ε₂ in both, and no such range is 0.05 eV wide. Within that stretch it comes nearest at 1.40 eV, where ε is −20 + 24i across c and 9.1 + 42i along c."]}, "run_times": {"this_property": ["r²SCAN single point with independent-particle optics (7 atoms, 500 k-points, 90 bands, k·p interpolation between the k-points): 71 s on 4 vCPUs (AMD EPYC)."]}}